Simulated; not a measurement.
{"formula": "CdZnO2", "space_group": "P3m1", "property": "effective masses", "method": {"name": "r²SCAN without spin–orbit coupling or phonons, as the bare bands' conductivity masses, averaged over each edge's carriers at 300 K", "program": "The DFT code and BoltzTraP2 26.3.1"}, "notes": ["A carrier's mass is the harmonic mean over directions.", "The distance to the next band is the least at one k-point, among the states within 0.1 eV of the edge.", "The remaining notes are on the crystal's structure and ground state.", "The gap of an oxide of Zn, Cd, In or tetravalent Sn in r²SCAN is often half the real one."], "caution": "Some of these results are doubtful; see the notes after them.", "values": {"electron_mass_mₑ": 0.14, "electron_density_of_states_mass_mₑ": 0.13, "effective_density_of_conduction_states_at_300_K_per_cm3": 1.2e+18, "conduction_bottom_at": "Γ", "distance_to_the_next_conduction_band_eV": "over 5", "hole_mass_mₑ": 1.3, "hole_masses_by_direction_mₑ": {"in the ab plane": 1.0, "along c": 2.7}, "hole_density_of_states_mass_mₑ": 3.2, "effective_density_of_valence_states_at_300_K_per_cm3": 1.5e+20, "valence_top_at": "A", "distance_to_the_next_valence_band_eV": 0.0}, "structure": {"cell": {"a": 3.309, "c": 5.416}, "sites": [["Cd", "1a", 0, 0, 0], ["Zn", "1b", "1/3", "2/3", 0.4605], ["O", "1b", "1/3", "2/3", 0.8081], ["O", "1c", "2/3", "1/3", 0.3138]], "relaxed_in": "r²SCAN", "starting_structure": "a calculated one from the Alexandria database"}, "ground_state": {"method": "r²SCAN", "program": "dft", "energy_above_hull_meV_per_atom": 110, "magnetic_order": "none"}, "notes_on_the_results": {"notes": ["Electrons, whose edge lies at Γ: 0.14 mₑ in all directions. Their density-of-states mass, with all bands and valleys, is 0.13 mₑ. At the edge's own wavevector, the next band lies 5.35 eV higher. Among the states within 0.1 eV of the edge, that vertical distance falls to about 5.20 eV.", "Two bands meet at the valence top, to within 5 meV.", "The gap of these bands, 0.28 eV, is well under HSE06's with spin–orbit coupling, 1.25, so a light band's mass is probably too light.", "The remaining notes are on the crystal's structure and ground state.", "Another structure of this formula, one from Alexandria in space group Pna2_1, lies 69 meV per atom below the crystal."], "on_the_method": {"known_error": "These bands' gap is far from HSE06's, which our tests don't cover, and a light band's mass can then be off by a factor of two or more."}}, "run_times": {"this_property": ["r²SCAN single point with band energies, 5 runs (4 atoms, 450 k-points): from 12 s (bands at 127 k-points) to 19 s (bands at 320 k-points) on 4 vCPUs (Intel Xeon), summing to 75 s.", "BoltzTraP2, band interpolation and Boltzmann transport (4 atoms, 3 bands, 569 irreducible k-points): 17 s on 4 vCPUs (Intel Xeon).", "Together these used 6.1 vCPU-minutes."]}}